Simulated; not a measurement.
{"formula": "Ba3NiC4", "space_group": "C2/m", "property": "band gap", "method": {"name": "HSE06, without phonons or spin–orbit coupling", "program": "dft", "known_error": "In our tests HSE06 closed several narrow gaps, of up to 0.3 eV, and an optical one of 0.75 eV. A zero can also be false where the real crystal has a lower symmetry."}, "structure": {"cell": {"a": 16.906, "b": 4.091, "c": 4.941, "beta": 99.44}, "sites": [["Ba", "2a", 0, 0, 0], ["Ba", "4i", 0.1722, 0, 0.717], ["Ni", "2d", 0, 0.5, 0.5], ["C", "4i", 0.3475, 0, 0.7716], ["C", "4i", 0.4097, 0, 0.6498]], "relaxed_in": "r²SCAN", "starting_structure": "a calculated one from the Alexandria database"}, "values": {"band_gap_eV": 0.0}, "ground_state": {"method": "r²SCAN", "program": "dft", "energy_above_hull_meV_per_atom": 19, "band_gap_eV": 0.0, "magnetic_order": "none"}, "run_times": {"this_property": ["HSE06 single point with band energies (8 atoms, 100 k-points, bands at 9 k-points): 20 s on 16 vCPUs (AMD EPYC)."]}}